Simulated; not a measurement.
{"formula": "Zr6Mn2Au", "space_group": "Immm", "property": "relaxed structure and formation energy", "method": {"name": "r²SCAN", "program": "our DFT code", "known_error": "On magnetic metals in our tests, it missed measured formation enthalpies by 0.08 eV per atom and volumes by 2% on average. Its competing phases and elements may have used any of our builds. Put on one zero, their energies agreed within 0.13 meV per atom in nine of ten, but about one magnetic run in fifty ended in another state."}, "notes": ["A learned potential took the relaxation's first steps, and DFT finished it. No distortion of lower symmetry was looked for, except any that an order of spins or orbitals brings, so the crystal may be unstable against one.", "The values with spin–orbit coupling rest on a further run, with no atom moved and the spins started along c. All the others leave it out. In our tests on six compounds, our DFT code and VASP differed by 0.01 eV per atom on average in the coupling's effect on the formation energy.", "The hull is built from a list of measured and predicted phases of these elements, in the same method. Most of those were relaxed by a learned potential and then loosely by DFT, which in a few left the potential's cell as it was.", "In our tests the cohesive energies of 22 transition metals missed by 0.4 eV per atom on average, and a compound carries its elements' errors in proportion.", "The states at the Fermi level are averaged over about 0.1 eV.", "A label such as Zr1 counts that element's sites, in the structure's order.", "The formation energy is relative to ω-Zr (lower in r²SCAN than its usual form), antiferromagnetic δ-Mn (lower in r²SCAN than its usual form) and fcc Au.", "Our list of phases has no other structure of this formula, so none was compared.", "r²SCAN can give a metal moments that are too large, or that the real one lacks, and can choose the wrong order."], "values": {"formation_energy_eV_per_atom": -0.106, "energy_above_hull_meV_per_atom": 118, "cohesive_energy_eV_per_atom": 5.0, "band_gap_eV": 0.0, "states_at_fermi_level_per_eV_per_atom": 0.9, "unenhanced_sommerfeld_coefficient_mJ_per_K2_per_mol_of_atoms": 2.13, "density_g_per_cm3": 7.67, "volume_Å3_per_atom": 20.56, "magnetic_order": "ferromagnetic", "kind_of_order_is_decided_in_this_method": true, "net_moment_μB_per_formula_unit": 2.04, "formation_energy_with_spin_orbit_eV_per_atom": -0.118, "band_gap_with_spin_orbit_eV": 0.0, "states_at_fermi_level_with_spin_orbit_per_eV_per_atom": 0.91, "dimensions_of_bonding": 3, "is_polar": false, "nearest_neighbours_Å": {"Mn–Mn": 2.55, "Zr–Mn": 2.63, "Zr–Au": 2.9}, "neighbours": {"Zr1": "2 Mn at 2.68 and 2.91 Å, 2 Au at 2.90 and 3.08 Å and 9 Zr at 3.21 to 3.47 Å", "Zr2": "3 Mn (1 at 2.63 and 2 at 2.79 Å), 1 Au at 3.07 Å and 10 Zr at 3.21 to 3.60 Å", "Zr3": "3 Mn (2 at 2.74 and 1 at 2.92 Å), 2 Au at 3.05 and 3.24 Å and 10 Zr at 3.27 to 3.60 Å", "Mn1": "1 Mn at 2.62 Å, 8 Zr (2 at 2.68, 4 at 2.79 and 2 at 2.92 Å) and 1 Au at 3.03 Å", "Mn2": "1 Mn at 2.55 Å and 8 Zr (2 at 2.63, 4 at 2.74 and 2 at 2.91 Å)", "Au1": "12 Zr (4 at 3.07, 4 at 3.08 and 4 at 3.24 Å) [icosahedron]", "Au2": "8 Zr (4 at 2.90 and 4 at 3.05 Å) and 2 Mn at 3.03 Å"}, "lowest_mixture_of_other_formulas": [{"formula": "Zr3Au", "space_group": "Pm-3n", "share_of_atoms": 0.444, "formation_energy_eV_per_atom": -0.375, "structure_is_from": "the Materials Project"}, {"formula": "ZrMn2", "space_group": "P6_3/mmc", "share_of_atoms": 0.333, "formation_energy_eV_per_atom": -0.171, "structure_is_from": "the Materials Project"}, {"formula": "Zr", "share_of_atoms": 0.222}], "energy_above_that_mixture_meV_per_atom": 118}, "structure": {"cell": {"a": 8.712, "b": 8.679, "c": 9.789}, "sites": [["Zr", "8l", 0, 0.3014, 0.2387], ["Zr", "8m", 0.2056, 0, 0.1724], ["Zr", "8n", 0.295, 0.3115, 0], ["Mn", "4g", 0, 0.1508, 0], ["Mn", "4i", 0, 0, 0.3696], ["Au", "2b", 0, 0.5, 0.5], ["Au", "2d", 0.5, 0, 0.5]], "relaxed_in": "r²SCAN", "before_relaxation": {"source": "a calculated one from the Alexandria database", "space_group": "Immm", "cell": {"a": 8.639, "b": 8.804, "c": 9.481}, "sites": [["Zr", "8l", 0, 0.2971, 0.2438], ["Zr", "8m", 0.1908, 0, 0.1757], ["Zr", "8n", 0.28, 0.3063, 0], ["Mn", "4g", 0, 0.1646, 0], ["Mn", "4i", 0, 0, 0.3912], ["Au", "2b", 0, 0.5, 0.5], ["Au", "2d", 0.5, 0, 0.5]]}}, "run_times": {"relaxation_and_ground_state": ["The learned potential PET-OMat, first guess at the structure, which DFT may not use (18 atoms): 11 s on 4 vCPUs (AMD EPYC).", "Our DFT code, r²SCAN single point, 2 runs (18 atoms): 29 s (3×3×3 k-mesh, spin-polarised) and 37 s (5×5×5 k-mesh, light settings) on 4 vCPUs (Intel Xeon).", "Our DFT code, r²SCAN single point, 23 runs (spin-polarised): from 16 s (18 atoms, 5×5×5 k-mesh, light settings) to 5.0 min (72 atoms, 64 k-points) on 16 vCPUs, summing to 40 min.", "Our DFT code, r²SCAN relaxation, 4 runs (spin-polarised): from 54 s (18 atoms, 108 k-points, 8 steps) to 8.7 min (72 atoms, 36 k-points, 10 steps) on 16 vCPUs, summing to 16 min.", "Our DFT code, r²SCAN single point (18 atoms, 5×5×5 k-mesh, spin-polarised, light settings): 43 s on 16 vCPUs (Intel Xeon).", "Our DFT code, r²SCAN single point with band energies (18 atoms, 256 k-points, bands at 102 k-points, spin-polarised): 63 s on 16 vCPUs (Intel Xeon).", "Our DFT code, r²SCAN single point with density of states (18 atoms, 4×4×4 k-mesh, 8×8×8 k-mesh for the density of states, spin-polarised): 70 s on 16 vCPUs (Intel Xeon).", "Our DFT code, r²SCAN+SOC single point with density of states (18 atoms, 4×4×4 k-mesh, 8×8×8 k-mesh for the density of states): 3.9 min on 16 vCPUs (AMD EPYC).", "Together these used 17 vCPU-hours."]}}